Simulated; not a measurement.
{"material": "amorphous SiO₂/largely crystalline HfO₂ with an oxide layer of 75% Li and 25% W", "family": "dipole layers between amorphous silica and largely crystalline hafnia", "design": {"dopant": "Li", "codopant": "W", "share": 25}, "added_cations_1e14_per_cm2": {"Li": 5.44, "W": 1.81}, "method": "Learned potentials made this structure. NEP89 quenched the two films, and PET-MAD relaxed them, and then, with every mass set to 25 u, melted the middle of the stack at 5000 K, held it at 3200 K for 4.5 ps, cooled it to 1400 K in 9 ps and then to 100 K, and relaxed it. r²SCAN at 500 eV (PAW, Γ point, dipole correction) then relaxed it for up to 12 steps, towards 0.12 eV/Å. Atoms tagged 0 stayed where the potentials put them, and those tagged 2 moved as one body. The undoped stacks' and crystalline oxides' values were calculated beforehand in the DFT code, with the same PAW files. A threshold shift is the vacuum step of a blank, which is the same stack with a layer of HfO₂, less this stack's.", "check_against_measurements": "This method missed its check: for six elements, differences between mean shifts were 0.32 V off, where 0.25 was allowed and predicting no change gives 0.44. That supports a large change's direction, and not its size. The other quantities are unchecked. No measured shift was compared for Li. No measured shift was compared for W.", "limits": "There is no silicon channel, gate metal or fixed charge, and the layer was put at the interface by hand. The potentials have no explicit long-range electrostatics. PET-MAD's energies favour large dipoles more than r²SCAN's do, so it probably exaggerates differences between layers. The slab's free faces can set its gap. The melt's height is fixed by an assumed volume for each oxide, which the added thickness mostly repeats.", "note": "This is one small glass. Its step scatters from glass to glass by 0.6 to 1.2 V, depending on the layer, so only the mean of many is a prediction. A state's shares are as the DFT code divides it among the atoms, and another division would give other shares.", "zero_of_the_shifts": "The blank only adds HfO₂ to HfO₂, which should shift nothing, yet its vacuum step lies 0.26 ± 0.05 V from that of the stack with no layer, for an unknown cause. So the zero of these shifts is unsure by about that much, and those from the blank were mostly more negative than the measured ones.", "threshold_shift_of_all_cells_V": {"mean": -0.741, "standard_error": 0.079, "cells": 127, "mean_from_the_stack_with_no_layer": -0.474}, "r2SCAN": {"vacuum_step_hafnia_less_silica_eV": -0.49, "slab_gap_eV": 2.47, "highest_filled_state_shares": {"O": 0.95, "Si": 0.0, "Hf": 0.05, "W": 0.0, "Li": 0.0}, "lowest_empty_state_shares": {"O": 0.4, "Si": 0.03, "Hf": 0.02, "W": 0.55, "Li": 0.01}, "threshold_shift_V": -0.933, "largest_force_left_eV_per_angstrom": 0.089, "dopants": {"Li": {"effective_coordination_number": 3.55, "oxygen_bond_angstrom": 2.01, "share_of_its_oxygens_on_Si": 0.68, "share_of_its_oxygens_on_Hf": 0.45}, "W": {"effective_coordination_number": 4.29, "oxygen_bond_angstrom": 1.824, "share_of_its_oxygens_on_Si": 0.33, "share_of_its_oxygens_on_Hf": 0.33}}, "Si_O_Si_bridges": 41, "oxygens_on_one_Si": 14, "O_O_bonds": 0}, "structure_from_the_learned_potentials": {"cell_angstrom": [10.5, 10.5, 28.0], "elements": "O O Si O O O O O O Si Si O Si Si Si O O O Si O O O Si O O O Si Si O O Si O O O Si O Si O O Si O O O O O Si O Si O Si Si O O Si Si Si O O O O O Si O O O O Si Si O O O O Hf Hf O Hf O O Hf O Hf O O Hf Hf O Hf O Hf O O O O O O Hf O O O O O Hf O Hf O O Hf Hf O O Hf O O O O O O O O O Hf O O O O Hf O O Hf Hf Hf O O Hf O Hf Hf O O O O O Hf O W O O O O Li O Li W Li O O Li Li O Li O", "tags": "10000100011111010100010000011110100100011101110110011100100100010010101011121212111122212122221111112211112121212221212212112212111122222222112211111111111111111", "positions_angstrom": [[5.162, 4.48, 10.123], [2.27, 1.735, 8.381], [4.449, 5.534, 6.183], [8.019, 7.15, 5.191], [8.524, 3.012, 6.415], [9.766, 5.568, 10.144], [5.318, 6.712, 5.442], [0.569, 9.319, 8.631], [6.514, 10.289, 7.681], [2.98, 0.791, 9.508], [3.715, 7.124, 13.072], [6.039, 8.454, 9.842], [9.864, 1.139, 13.756], [2.182, 1.202, 12.256], [6.81, 8.898, 8.498], [0.83, 4.097, 14.279], [5.598, 1.404, 5.818], [8.367, 9.016, 9.161], [6.651, 0.181, 6.083], [6.735, 7.722, 7.388], [9.37, 0.597, 7.834], [5.906, 10.046, 11.873], [8.494, 4.187, 7.528], [1.124, 5.967, 8.306], [9.398, 8.479, 6.882], [2.342, 7.92, 7.16], [1.857, 1.486, 6.793], [9.57, 3.902, 10.196], [4.423, 1.135, 10.199], [2.334, 8.013, 12.741], [7.589, 2.888, 12.281], [7.057, 4.287, 8.228], [0.46, 6.15, 12.817], [2.818, 5.676, 6.089], [5.484, 4.293, 8.573], [10.047, 8.532, 12.54], [4.62, 2.615, 6.316], [8.17, 0.663, 5.646], [8.886, 5.684, 7.112], [6.07, 8.497, 11.482], [1.937, 0.696, 10.75], [3.392, 5.571, 12.749], [1.88, 10.378, 6.561], [4.842, 7.546, 11.914], [0.253, 3.444, 11.18], [0.799, 6.098, 9.858], [4.791, 5.529, 7.778], [0.846, 7.598, 12.231], [7.543, 8.086, 12.162], [1.972, 9.331, 7.794], [1.638, 6.504, 6.84], [7.215, 4.142, 13.204], [8.757, 1.875, 12.858], [1.046, 2.931, 15.341], [9.27, 1.555, 6.511], [6.573, 7.714, 5.769], [0.745, 7.576, 10.573], [0.367, 1.914, 6.234], [4.869, 4.063, 5.583], [8.156, 3.399, 10.833], [4.868, 2.918, 7.917], [9.285, 6.987, 6.229], [3.149, 9.836, 8.786], [6.124, 2.086, 12.031], [9.59, 3.572, 8.556], [6.321, 9.27, 5.296], [5.055, 0.902, 11.689], [9.541, 9.507, 8.138], [2.559, 2.741, 12.495], [3.066, 2.214, 5.996], [2.031, 5.352, 10.55], [0.346, 6.641, 5.838], [2.973, 1.672, 17.334], [8.422, 4.518, 18.662], [1.178, 0.68, 17.31], [3.026, 0.725, 21.272], [6.458, 0.349, 19.18], [8.276, 9.817, 20.793], [4.748, 9.813, 18.526], [6.525, 7.412, 22.807], [9.759, 1.781, 17.601], [5.485, 3.718, 16.894], [10.161, 5.842, 19.131], [5.671, 7.548, 16.041], [10.026, 5.973, 21.283], [3.022, 4.598, 22.757], [8.279, 3.308, 22.38], [6.575, 5.803, 15.337], [4.777, 8.56, 22.377], [9.72, 8.473, 18.558], [1.277, 7.089, 20.991], [4.775, 1.843, 20.986], [4.776, 7.091, 20.989], [3.024, 9.849, 22.74], [10.246, 1.882, 15.158], [8.061, 9.704, 18.589], [6.572, 5.384, 19.122], [1.232, 8.36, 17.066], [9.101, 10.25, 14.224], [6.547, 8.576, 17.773], [10.024, 7.411, 22.806], [3.026, 5.972, 21.283], [3.093, 3.35, 18.405], [1.277, 4.417, 18.658], [3.008, 5.781, 19.148], [0.758, 3.277, 16.897], [6.525, 5.975, 21.28], [1.622, 4.484, 12.356], [10.03, 2.158, 22.8], [1.348, 5.837, 17.149], [8.276, 8.562, 22.378], [2.488, 2.201, 15.37], [8.281, 4.567, 20.8], [1.28, 1.842, 20.981], [1.272, 9.814, 20.793], [10.16, 3.268, 19.052], [6.528, 9.854, 22.749], [3.0, 0.518, 19.095], [4.782, 9.815, 20.794], [10.031, 4.601, 22.758], [1.152, 9.688, 18.656], [3.026, 2.155, 22.807], [4.606, 6.192, 17.187], [2.942, 8.545, 19.062], [4.772, 4.565, 20.801], [4.776, 3.308, 22.382], [8.459, 0.316, 17.058], [6.527, 4.601, 22.751], [4.767, 4.712, 18.53], [10.144, 6.942, 17.346], [2.878, 7.263, 17.594], [8.012, 2.794, 17.888], [8.275, 7.092, 20.989], [10.028, 0.723, 21.274], [6.526, 2.161, 22.803], [1.276, 8.558, 22.378], [6.526, 0.726, 21.275], [3.029, 7.409, 22.809], [10.026, 9.852, 22.748], [8.278, 1.842, 20.987], [4.71, 0.814, 17.157], [4.841, 3.606, 14.184], [1.279, 3.307, 22.379], [1.276, 4.563, 20.798], [8.55, 8.565, 13.856], [0.814, 0.807, 13.068], [7.331, 2.621, 15.326], [9.962, 0.482, 19.18], [4.164, 8.689, 16.838], [9.052, 7.871, 10.789], [3.736, 0.669, 12.695], [9.968, 5.49, 14.304], [6.241, 3.99, 15.168], [3.727, 2.233, 14.027], [6.997, 8.62, 14.735], [9.388, 7.451, 14.942], [6.693, 1.692, 17.05], [3.891, 5.755, 10.421], [4.337, 7.436, 14.503], [5.225, 4.233, 12.104], [8.768, 5.581, 16.994]]}, "structure_after_r2SCAN": {"cell_angstrom": [10.5, 10.5, 28.0], "elements": "O O Si O O O O O O Si Si O Si Si Si O O O Si O O O Si O O O Si Si O O Si O O O Si O Si O O Si O O O O O Si O Si O Si Si O O Si Si Si O O O O O Si O O O O Si Si O O O O Hf Hf O Hf O O Hf O Hf O O Hf Hf O Hf O Hf O O O O O O Hf O O O O O Hf O Hf O O Hf Hf O O Hf O O O O O O O O O Hf O O O O Hf O O Hf Hf Hf O O Hf O Hf Hf O O O O O Hf O W O O O O Li O Li W Li O O Li Li O Li O", "tags": "10000100011111010100010000011110100100011101110110011100100100010010101011121212111122212122221111112211112121212221212212112212111122222222112211111111111111111", "positions_angstrom": [[5.143, 4.48, 10.117], [2.27, 1.735, 8.381], [4.449, 5.534, 6.183], [8.019, 7.15, 5.191], [8.524, 3.012, 6.415], [9.692, 5.559, 10.118], [5.318, 6.712, 5.442], [0.569, 9.319, 8.631], [6.514, 10.289, 7.681], [2.948, 0.781, 9.511], [3.593, 7.143, 12.984], [5.992, 8.471, 9.807], [9.743, 1.07, 13.66], [2.095, 1.155, 12.232], [6.81, 8.898, 8.498], [0.672, 4.063, 14.213], [5.598, 1.404, 5.818], [8.362, 9.009, 9.154], [6.651, 0.181, 6.083], [6.735, 7.722, 7.388], [9.37, 0.597, 7.834], [5.833, 10.024, 11.867], [8.494, 4.187, 7.528], [1.124, 5.967, 8.306], [9.398, 8.479, 6.882], [2.342, 7.92, 7.16], [1.857, 1.486, 6.793], [9.495, 3.892, 10.192], [4.372, 1.142, 10.204], [2.215, 8.042, 12.701], [7.506, 2.86, 12.227], [7.057, 4.287, 8.228], [0.38, 6.128, 12.764], [2.818, 5.676, 6.089], [5.484, 4.293, 8.573], [9.915, 8.481, 12.448], [4.62, 2.615, 6.316], [8.17, 0.663, 5.646], [8.886, 5.684, 7.112], [5.971, 8.484, 11.441], [1.873, 0.661, 10.719], [3.277, 5.594, 12.646], [1.88, 10.378, 6.561], [4.71, 7.564, 11.82], [0.144, 3.427, 11.199], [0.74, 6.057, 9.842], [4.791, 5.529, 7.778], [0.744, 7.584, 12.186], [7.424, 8.01, 12.1], [1.972, 9.331, 7.794], [1.638, 6.504, 6.84], [7.147, 4.132, 13.136], [8.667, 1.817, 12.745], [0.888, 2.872, 15.242], [9.27, 1.555, 6.511], [6.573, 7.714, 5.769], [0.709, 7.537, 10.531], [0.367, 1.914, 6.234], [4.869, 4.063, 5.583], [8.066, 3.378, 10.775], [4.868, 2.918, 7.917], [9.285, 6.987, 6.229], [3.149, 9.836, 8.786], [6.048, 2.062, 12.008], [9.59, 3.572, 8.556], [6.321, 9.27, 5.296], [4.982, 0.881, 11.694], [9.541, 9.507, 8.138], [2.454, 2.698, 12.451], [3.066, 2.214, 5.996], [1.936, 5.245, 10.505], [0.346, 6.641, 5.838], [2.766, 1.61, 17.218], [8.219, 4.452, 18.493], [0.978, 0.602, 17.165], [2.813, 0.644, 21.114], [6.254, 0.273, 19.016], [8.062, 9.736, 20.635], [4.536, 9.766, 18.382], [6.311, 7.331, 22.649], [9.56, 1.722, 17.458], [5.259, 3.655, 16.727], [9.956, 5.781, 18.972], [5.532, 7.474, 15.956], [9.812, 5.892, 21.125], [2.808, 4.518, 22.599], [8.066, 3.227, 22.222], [6.429, 5.738, 15.237], [4.564, 8.479, 22.22], [9.54, 8.411, 18.392], [1.064, 7.008, 20.833], [4.561, 1.763, 20.829], [4.563, 7.01, 20.831], [2.81, 9.768, 22.582], [10.08, 1.842, 15.054], [7.872, 9.635, 18.447], [6.366, 5.3, 18.956], [1.046, 8.296, 16.894], [8.99, 10.186, 14.132], [6.415, 8.462, 17.63], [9.811, 7.33, 22.648], [2.812, 5.891, 21.126], [2.899, 3.284, 18.288], [1.075, 4.361, 18.515], [2.799, 5.719, 18.993], [0.622, 3.191, 16.797], [6.312, 5.894, 21.122], [1.54, 4.451, 12.344], [9.816, 2.078, 22.642], [1.157, 5.768, 16.994], [8.062, 8.482, 22.22], [2.326, 2.142, 15.238], [8.067, 4.486, 20.642], [1.066, 1.762, 20.823], [1.058, 9.734, 20.635], [9.939, 3.205, 18.899], [6.315, 9.774, 22.592], [2.802, 0.448, 18.946], [4.568, 9.735, 20.636], [9.817, 4.52, 22.6], [0.927, 9.602, 18.493], [2.812, 2.074, 22.649], [4.409, 6.119, 17.041], [2.719, 8.478, 18.912], [4.558, 4.484, 20.643], [4.562, 3.227, 22.224], [8.254, 0.257, 16.915], [6.313, 4.521, 22.594], [4.549, 4.648, 18.384], [9.961, 6.869, 17.18], [2.687, 7.208, 17.44], [7.816, 2.758, 17.658], [8.061, 7.011, 20.831], [9.814, 0.643, 21.116], [6.312, 2.081, 22.645], [1.063, 8.478, 22.22], [6.312, 0.645, 21.117], [2.815, 7.328, 22.651], [9.812, 9.772, 22.59], [8.064, 1.762, 20.829], [4.496, 0.756, 17.007], [4.677, 3.654, 14.006], [1.065, 3.227, 22.221], [1.063, 4.483, 20.64], [8.413, 8.504, 13.774], [0.712, 0.747, 13.01], [7.046, 2.467, 15.124], [9.746, 0.412, 19.024], [4.013, 8.62, 16.733], [8.979, 7.806, 10.755], [3.65, 0.632, 12.678], [9.78, 5.43, 14.193], [6.065, 3.924, 15.051], [3.642, 2.196, 13.98], [6.872, 8.583, 14.654], [9.262, 7.381, 14.845], [6.538, 1.543, 16.859], [3.787, 5.668, 10.442], [4.215, 7.43, 14.41], [5.207, 4.264, 12.072], [8.618, 5.479, 16.813]]}, "run_times": ["melt and quench of 2 cells with the learned potential PET-MAD, 64 runs (161 atoms): 2,930 to 5,419 s each on 4 vCPUs (AMD EPYC, Intel Xeon).", "r²SCAN relaxation, 127 runs (161 atoms): 95 to 744 s each on 16 vCPUs (AMD EPYC, Intel Xeon).", "HSE06 single point, 4 runs (161 atoms): 447 to 603 s each on 16 vCPUs (AMD EPYC, Intel Xeon)."]}